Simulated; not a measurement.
{"formula": "Sn4SiAs6", "space_group": "Cc", "property": "orbital make-up of the electronic states", "method": {"name": "r²SCAN+rVV10, with Löwdin's projections of the states", "program": "our DFT code", "known_error": "In our tests on 61 crystals, our DFT code and VASP agreed within 0.05 eV on a centre and 1 point on a share nine times in ten, but another choice of orbitals often changes a share by 10 to 60% of itself, and typically moves a centre by 0.1 eV, or by 0.3 for an early metal's d and 0.7 for a metal's p."}, "notes": ["Our DFT code projects the states on free atoms' orbitals, made orthogonal by Löwdin's method, and our own script averages over energy, so counts and shares are approximate.", "A shell's centre is the mean energy of the middle 80% of its filled states, over all its element's atoms, and its marks are the means around their 10% and 90% points. Its count includes its share of the bonds, so a formally empty shell has one too.", "Energies are from the Fermi level, and states are counted down to −17 eV. A shell may have gaps between its marks, so its centre is a mean and needn't be a level. Weight in a distant band can pull a mark far out, and the centre too.", "Densities of states are of both spins, and are converged to about 5%, except beside narrow peaks and in dips. Those at the Fermi level are averaged over about 0.1 eV, so beside a steep edge they take in its tail.", "The rest of the states lies in shells that aren't named, such as most elements' outer s, or in no orbital, as between the atoms.", "These states are calculated without spin–orbit coupling, which would split Sn 5p."], "caution": "The crystal's structure or ground state is in some doubt; see the notes after the results.", "values": {"filled_shells": {"Sn 5s": {"electrons_per_atom": 1.5, "centre_eV": -7.51, "lower_mark_eV": -12.0, "upper_mark_eV": -2.9}, "Sn 5p": {"electrons_per_atom": 2.2, "centre_eV": null, "lower_mark_eV": null, "upper_mark_eV": -1.2}, "Si 3p": {"electrons_per_atom": 2.5, "centre_eV": null, "lower_mark_eV": null, "upper_mark_eV": -1.6}, "As 4s": {"electrons_per_atom": 1.7, "centre_eV": -10.79, "lower_mark_eV": -12.7, "upper_mark_eV": -4.5}, "As 4p": {"electrons_per_atom": 3.5, "centre_eV": -3.21, "lower_mark_eV": -7.1, "upper_mark_eV": -1.1}}, "states_at_the_fermi_level_per_eV_per_atom": 0.064, "mean_states_per_eV_per_atom_in_ranges_from_the_fermi_level": {"−1.5 to 0 eV": 0.35, "−0.3 to 0 eV": 0.25, "0 to 0.3 eV": 0.2, "0 to 1.5 eV": 0.32}, "shares_at_the_fermi_level_percent": {"As 4p": 44, "Sn 5p": 25, "Sn 5s": 18, "As 4s": 8, "Si 3p": 1, "the rest": 3}, "states_at_the_fermi_level_per_eV_per_atom_of_its_element": {"Sn 5s": 0.032, "Sn 5p": 0.045, "Si 3p": 0.005, "As 4s": 0.009, "As 4p": 0.052}}, "structure": {"cell": {"a": 13.465, "b": 7.228, "c": 12.954, "beta": 112.61}, "sites": [["Sn", "4a", 0, 0.0696, 0], ["Sn", "4a", 0.1253, 0.2632, 0.3233], ["Sn", "4a", 0.3044, 0.4163, 0.6927], ["Sn", "4a", 0.3162, 0.1246, 0.0052], ["Si", "4a", 0.0643, 0.235, 0.7503], ["As", "4a", 0.1018, 0.4915, 0.6615], ["As", "4a", 0.1262, 0.2871, 0.9417], ["As", "4a", 0.1543, 0.0067, 0.6944], ["As", "4a", 0.319, 0.2562, 0.5061], ["As", "4a", 0.3805, 0.2374, 0.2147], ["As", "4a", 0.4376, 0.2474, 0.8843]], "relaxed_in": "r²SCAN+rVV10", "starting_structure": "a calculated one from the Alexandria database"}, "ground_state": {"method": "r²SCAN+rVV10", "program": "our DFT code", "energy_above_hull_meV_per_atom": 99, "magnetic_order": "none"}, "notes_on_the_results": {"notes": ["Part of Sn 5p lies far down, among the s bands, which pull its lower mark down to −11.5 eV, and can pull its centre too, which comes out at −4.15 eV, so neither is given as a value.", "Part of Si 3p lies far down, among the s bands, which pull its lower mark down to −11.6 eV, and can pull its centre too, which comes out at −5.26 eV, so neither is given as a value.", "Within 1.5 eV of the Fermi level the density of states, per eV and atom and averaged over about 0.1 eV, is highest (0.59) at −1.20 eV. Within 1.5 eV of the Fermi level it is lowest (0.064) at the Fermi level.", "The remaining notes are on the crystal's structure and ground state.", "The ground state's bands, in r²SCAN+rVV10, touch or overlap only slightly, and that functional can close a real gap."]}, "run_times": {"this_property": ["Our DFT code, r²SCAN+rVV10 single point with density of states (22 atoms, 5×5×5 k-mesh, 11×11×11 k-mesh for the density of states): 26 min on 16 vCPUs (Intel Xeon)."]}}